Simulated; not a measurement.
{"title": "A matched pair for the selective deposition of HfO₂: Hf(NMe₂)₄, with AcOH as the inhibitor, on oxidised Ru and on HfO₂", "precursor": "Hf(NMe₂)₄ [tetrakis(dimethylamido)hafnium]", "inhibitor": "AcOH [acetic acid]", "co-reactant": "H₂O [water]", "series": ["Selective deposition: Hf(NMe₂)₄ [tetrakis(dimethylamido)hafnium], after AcOH [acetic acid], on two surfaces. The first is each member in turn, and the second is amorphous HfO₂ with 6.7 OH per nm²", "Selective deposition: Hf(NMe₂)₄ [tetrakis(dimethylamido)hafnium], after each inhibitor, on two surfaces. The first is a disordered RuO₂ layer on Ru(0001), with 3.8 OH per nm² (a model of ruthenium's native oxide), and the second is amorphous HfO₂ with 6.7 OH per nm²"], "method": "Plane-wave PAW DFT, on periodic slabs. Learned potentials quenched any glass and proposed the poses and paths, and r²SCAN+rVV10 refined the lowest, so it gives the structures, bond lengths and charges. The other functionals' energies are single points on those structures, with hybrids only where the slab has a gap. A lower pose or path may exist, and only a few sorts of first reaction were searched. On a layer those were up to three sorts at what is left of the surface, and one attack on the inhibitor.", "known_errors": "Such calculations failed our test of whether they predict a measured selectivity. A kinetic rule, which we fixed beforehand, turned their energies into a call of growth on one surface, on the other, or with no selectivity. It was right for 22 of 50 published cases (44%), where always saying “no selectivity” is right for 25. Of the 25 selective cases it got 6 and had 3 backwards, and it called 9 of the other 25 selective. Where all the functionals agreed it was right for 19 of 38. On 24 further cases it got 11, as does that same guess. This tests the slabs, the energies and that rule together, and says nothing of any one energy's accuracy. The simpler comparisons of rates that are given here weren't tested themselves, and neither they nor the methods' agreement should be read as a forecast of whether or where a film grows. Each surface is one small, ideal patch, which is taken to stay as it is. A rate is that of the most reactive site that was found, however scarce, so a face with few such sites can seem as reactive as one with many. Steps, grain boundaries, dirt, later reactions, the precursor's decomposition in the gas and the growth of nuclei are left out, so a ratio of first steps' rates isn't a film's selectivity. This method's transition states missed our check against measurements: r²SCAN+rVV10 put 18 of 19, mostly of small molecules on silicon and metals, lower against the gas than experiments do, and was off by 0.38 eV on average (76% of their mean size, or 3.7 decades in a rate at 250 °C), and rev-vdW-DF2 by 0.30 eV (59%). A second check judged r²SCAN+rVV10's mean errors by pass marks that we fixed beforehand. Its measurements are mostly of small molecules, and its desorptions mostly of weakly bound ones, near 200 K. The 55 free-energy barriers to desorption from metals were 22% off, mostly too high, which passes, but is no better than guessing one value for all (rev-vdW-DF2 was 30% off, mostly too low, and misses). Without Au and Ag r²SCAN+rVV10's error is 32%, which would miss. The 31 on bare oxides and graphite were 18% off, which passes (rev-vdW-DF2 was 29% off, and misses). The 20 prefactors of desorption were 1.5 decades off, mostly too high, which only just passes, but is no better than guessing one value for all. The 16 free-energy barriers to a first reaction on metals were 26% off, mostly too low, which misses (rev-vdW-DF2 was 26% off, mostly too low, and misses). The 14 free-energy barriers to a layer's decomposition on metals were 51% off, mostly too high, which misses, and is no better than guessing one value for all (rev-vdW-DF2 was 50% off, and misses). The worst was four times too high, in a perfect layer that left its fragments no free site, and 3 more layers gave no value. The 10 chances that a precursor reacts at a collision were 4.2 decades off, too high in 8, which misses, and is no better than guessing one value for all (rev-vdW-DF2 was 4.0 decades off, too high in 8, and misses). About half of those references are our estimates from the dose that saturates a face, whereas the calculation is for its best site. The 12 chances that H₂ or CH₄ reacts at a collision with a metal were 1.6 decades off, too high in 12, which passes (rev-vdW-DF2 was 1.0 decades off, too high in 10, and passes). The 43 full layers' densities were 27% off, which misses. On metals the outcome was right for 42 of 43 molecules that react on heating, and 18 of 27 that leave whole, which misses. Another 5 of its slowest cases hadn't ended. No rate was checked for a precursor of Mo, Ru or Hf, on a native oxide, or for any precursor on a layer.", "definitions": "Energies are electronic ones, in eV, with no zero-point term. A binding energy, a top and a reaction energy count from the surface and the molecule apart, and are negative where they lie lower. A reaction's top is its highest saddle, or what stands in for one, and its products may lie higher still. Its barrier is that top above the whole molecule's bound state, as it's given. No barrier was searched between that state and the gas or a path's start, so the desorption barrier is taken as the binding's size. A reaction's values are those of the site where its path was followed, and its product may lie lower at another. A table of the fastest reaction's rates takes each method's own fastest at each temperature. But on a layer each reaction's way in from the gas was followed too, and gives the top where it's the harder step. A layer's loss counts from the intact layer, with any co-reactant apart. It's that of one of the better-held molecules, so a weaker one may go sooner, and the last ones later. A method that has no value for it is given r²SCAN+rVV10's in the fates. Those and the uptakes are a freshly dosed layer's, before any co-reactant. A star marks what is bound to the surface, and ·H a molecule or ligand that has taken up a hydrogen.", "rates": {"about": "Rates are by transition-state theory, from each named method's energies on r²SCAN+rVV10's structures, with a value for each temperature. The spread is the range of the methods' logarithms. rev-vdW-DF2 and optB88-vdW are close kin, so their agreement shows little. Gases are ideal, with their translation, rigid rotation, symmetry number and spin. Calculated vibrations are r²SCAN+rVV10's harmonic ones, of the whole molecule and of the surface's light atoms that it engages. A small imaginary one counts as real, and any under 50 cm⁻¹ is raised to that. Estimated vibrations come from a rule of ours, which turns a gas's rigid motions into soft vibrations and is fitted to calculated ones, so their prefactors are only typical ones. On 919 calculated states, most of them outside that fit, it misses the free energy's thermal part by 12% on average (about 13-fold in a rate at 280 °C), and by far more with bulky ligands, so it's shifted to match a like calculated state where there is one. For a bulky precursor that is bonded or reacting on an insulator's layer, that shift instead comes from fits of ours to how tightly its structure is held, made on about 4,000 calculated states. With each face left out in turn, they miss those states' thermal part by 5% on average (about threefold in a rate at 250 °C). They're less sure in the most crowded states, and at a top that is no saddle. On a conductor's layer the same fits are used, and are less sure, since they were made on insulators. They're corrected there by half of their mean miss on the clean face, for that precursor or else for others. Every site is taken to cover 0.2 nm², to match the calculated one, to ignore its neighbours and to trap each molecule that strikes it while it's empty. Desorption follows from that by detailed balance. “At once” marks a constant over kT/h, about 10¹³ s⁻¹, where this theory fails and no spread is given. A reaction's rate is how fast an unreacted site is converted for good, if that were its only reaction. A product can fall back until its by-product leaves, or until a further step uses it up, which is assumed to take a second. Only the time that a site spends unreacted is counted, so a rate can exceed that step's. A reaction with no barrier, whose product lies below the bound molecule, is taken straight from the gas, with no wait as that molecule, so its rate is an upper limit. A layer's group that leaves as a molecule counts as lost only once it's in the gas. The rate includes the wait for a molecule, so it can't exceed the collisions, and methods that all reach that limit may still differ on the barrier. Tunnelling, other conformers and a weakly bound molecule's free gliding are left out, so the spread isn't the whole error. These are single steps on an ideal face, and not rates of growth.", "celsius": [150, 250, 350], "pressures_Pa": {"precursor": 10, "inhibitor": 100, "co-reactant": 100}}, "surfaces": {"oxidised Ru": {"is": "a disordered RuO₂ layer on Ru(0001), with 3.8 OH per nm² (a model of ruthenium's native oxide)", "note": "This is one patch of 1.6 nm², whose sites differ from each other and from other patches', and it has many forms of much the same energy. Its thickness and oxygen content were set, and not calculated. In r²SCAN+rVV10 some of its Ru have weak moments, which weren't checked against a measurement.", "work_function_eV": {"r²SCAN+rVV10": 5.54}}, "HfO₂": {"is": "amorphous HfO₂ with 6.7 OH per nm²", "note": "This is one patch of 1.2 nm² of one glass, whose sites differ from each other and from other patches'.", "slab's_band_edges_from_the_vacuum_eV": {"r²SCAN+rVV10": {"highest_filled": -5.69, "lowest_empty": -1.4}, "HSE06-D3(BJ)": {"highest_filled": -6.39, "lowest_empty": -1.07}}}}, "precursor_on_the_clean_surfaces": {"oxidised Ru": {"cell": "1.57 nm², 132 atoms before the gas, 1×1 k-points and 540 eV", "doubts": ["Some of these results are doubtful; see the notes after them."], "whole_molecule": {"held_by": "1 bond between its Hf and the face's O, 2 bonds between its N and the face's Ru and 1 hydrogen bond between its N and the face's H", "shortest_distances_Å": {"its Hf to the face's O": 2.12, "its N to the face's Ru": 2.06, "its N to the face's H": 2.29}, "its_most_stretched_bond": "Hf–N, by 11%", "bader_charge_of_the_bound_molecule_e": 0.63, "binding_energy_eV": {"r²SCAN+rVV10": -3.82, "rev-vdW-DF2": -3.02, "optB88-vdW": -3.39, "spread": "0.80 eV (21%)"}, "vibrations": "calculated", "desorption": {"log10_rate_constant_per_second": {"r²SCAN+rVV10": [-20.9, -12.5, -6.9], "rev-vdW-DF2": [-11.3, -4.8, -0.4], "optB88-vdW": [-15.7, -8.4, -3.4], "spread": [9.6, 7.7, 6.5]}}}, "fastest_reaction_by_r²SCAN+rVV10_at_250_C": {"equation": "O–H* + Hf(NMe₂)₄ → O–Hf(NMe₂)₃* + HNMe₂", "sort": "exchange of its NMe₂ with the face's O–H", "lengths_at_its_top_Å": {"O–H, parting": 2.15, "H–N, forming": 1.02, "Hf–O, forming": 2.83}, "vibrations": "calculated"}, "other_reactions": [{"equation": "Hf(NMe₂)₄ → C₈H₂₃HfN₄* + H*, by C–H scission (one of its paths)", "doubts": ["Some of these results are doubtful; see the notes after them."], "r²SCAN+rVV10": {"reaction_energy_eV": -3.46}, "notes_on_the_results": {"doubts": ["At 250 °C its product mostly falls back.", "Its reaction energy is that of a lower form of the product, to which no way was calculated."]}}, {"equation": "Hf(NMe₂)₄ → C₈H₂₃HfN₄* + H*, by C–H scission (one of its paths)", "r²SCAN+rVV10": {"reaction_energy_eV": -4.07}}], "notes_on_the_results": {"doubts": ["The face has rearranged under the bound molecule, in that 1 of its Ru–O bonds parted. The binding includes that, and no barrier to it was searched for.", "In r²SCAN+rVV10 the sizes of the face's moments grow by 3 μB in all under the bound molecule, and the binding includes that change.", "The single point of the bound molecule has a force of 0.17 eV/Å, where the run that made its structure had 0.02."]}}, "HfO₂": {"cell": "1.19 nm², 105 atoms before the gas, 1×1 k-points and 540 eV", "doubts": ["Some of these results are doubtful; see the notes after them."], "whole_molecule": {"held_by": "1 bond between its Hf and the face's O, 1 bond between its N and the face's Hf and 1 hydrogen bond between its N and the face's H", "shortest_distances_Å": {"its Hf to the face's O": 2.13, "its N to the face's Hf": 2.33, "its N to the face's H": 1.88}, "its_most_stretched_bond": "Hf–N, by 11%", "bader_charge_of_the_bound_molecule_e": 0.07, "binding_energy_eV": {"r²SCAN+rVV10": -2.19, "rev-vdW-DF2": -1.83, "optB88-vdW": -2.14, "HSE06-D3(BJ)": -2.18, "ωB97M-V": -2.24, "spread": "0.41 eV (19%)"}, "vibrations": "calculated", "desorption": {"log10_rate_constant_per_second": {"r²SCAN+rVV10": [-2.5, 2.2, 5.5], "rev-vdW-DF2": [1.7, 5.7, 8.3], "optB88-vdW": [-1.9, 2.7, 5.9], "HSE06-D3(BJ)": [-2.4, 2.3, 5.5], "ωB97M-V": [-3.2, 1.7, 5.0], "spread": [4.9, 4.0]}}}, "fastest_reaction_by_r²SCAN+rVV10_at_250_C": {"equation": "O–H* + Hf(NMe₂)₄ → O–Hf(NMe₂)₃* + HNMe₂", "doubts": ["Some of these results are doubtful; see the notes after them."], "sort": "exchange of its NMe₂ with the face's O–H", "lengths_at_its_top_Å": {"O–H, parting": 1.1, "H–N, forming": 1.5, "Hf–O, forming": 2.56}, "vibrations": "calculated and estimated", "notes_on_the_results": {"doubts": ["Another proposed path, which might be lower, came to nothing in DFT."]}}, "other_reactions": [{"equation": "Hf(NMe₂)₄ → HfC₈H₂₄N₄(H)*, with what it took from the face in brackets", "no_result": "DFT followed it, but its top, its product or its rate was unsound, so its values are left out. As calculated it wasn't clearly faster than those that are given, though it might be."}, {"equation": "Hf(NMe₂)₄ → Hf(NMe₂)₃* + NMe₂*", "no_result": "DFT followed it, but its top, its product or its rate was unsound, so its values are left out. As calculated it wasn't clearly faster than those that are given, though it might be."}], "notes_on_the_results": {"doubts": ["The face has rearranged under the bound molecule, in that 1 of its Hf–O bonds parted. The binding includes that, and no barrier to it was searched for."]}}}, "inhibitor_on_the_clean_surfaces": {"oxidised Ru": {"cell": "1.57 nm², 132 atoms before the gas, 1×1 k-points and 540 eV", "whole_molecule": {"held_by": "1 bond between its O and the face's Ru and 1 hydrogen bond between its H and the face's O", "shortest_distances_Å": {"its O to the face's Ru": 2.14, "its H to the face's O": 1.61}, "its_most_stretched_bond": "O–H, by 4%", "bader_charge_of_the_bound_molecule_e": 0.11, "binding_energy_eV": {"r²SCAN+rVV10": -1.51, "rev-vdW-DF2": -1.23, "optB88-vdW": -1.36, "spread": "0.28 eV (19%)"}, "vibrations": "calculated", "desorption": {"log10_prefactor_per_second_at_250_C": 17.7, "log10_rate_constant_per_second": {"r²SCAN+rVV10": [0.8, 4.0, 6.2], "rev-vdW-DF2": [4.1, 6.7, 8.5], "optB88-vdW": [2.5, 7.4]}}}, "fastest_reaction_by_r²SCAN+rVV10_at_250_C": {"equation": "OH* + AcOH → OAc* + H₂O", "doubts": ["Some of these results are doubtful; see the notes after them."], "sort": "condensation of its O–H with the face's O–H group", "desorption_barrier_of_the_by_product_eV": {"r²SCAN+rVV10": 0.83, "rev-vdW-DF2": 0.75, "optB88-vdW": 0.83, "spread": "0.08 eV (10%)"}, "vibrations": "calculated", "notes_on_the_results": {"doubts": ["No barrier was found on the path to its product, so its rate is an upper limit."]}}, "other_reactions": [{"equation": "AcOH → OAc* + H*, by O–H scission", "doubts": ["Some of these results are doubtful; see the notes after them."], "r²SCAN+rVV10": {"reaction_energy_eV": -1.51}, "notes_on_the_results": {"doubts": ["At 250 °C its product mostly falls back.", "Another proposed path, which might be lower, came to nothing in DFT.", "Its saddle is very loose, or another motion's."]}}]}, "HfO₂": {"cell": "1.19 nm², 105 atoms before the gas, 1×1 k-points and 540 eV", "whole_molecule": {"held_by": "1 bond between its O and the face's Hf and 1 hydrogen bond between its H and the face's O", "shortest_distances_Å": {"its O to the face's Hf": 2.34, "its H to the face's O": 1.51}, "its_most_stretched_bond": "O–H, by 7%", "bader_charge_of_the_bound_molecule_e": -0.03, "binding_energy_eV": {"r²SCAN+rVV10": -1.33, "rev-vdW-DF2": -1.14, "optB88-vdW": -1.29, "HSE06-D3(BJ)": -1.31, "ωB97M-V": -1.31, "spread": "0.19 eV (14%)"}, "vibrations": "calculated", "desorption": {"log10_prefactor_per_second_at_250_C": 17.5, "log10_rate_constant_per_second": {"r²SCAN+rVV10": [2.5, 7.3], "rev-vdW-DF2": [4.8, 7.2, 8.9], "optB88-vdW": [3.0, 5.8, 7.7], "HSE06-D3(BJ)": [2.8, 5.6, 7.5], "ωB97M-V": [2.7, 5.6, 7.5]}}}, "fastest_reaction_by_r²SCAN+rVV10_at_250_C": {"equation": "OH* + AcOH → OAc* + H₂O", "sort": "condensation of its O–H with the face's O–H group", "lengths_at_its_top_Å": {"O–H, parting": 1.2, "H–O, forming": 1.23, "Hf–O, forming": 2.49}, "desorption_barrier_of_the_by_product_eV": {"r²SCAN+rVV10": 0.53, "rev-vdW-DF2": 0.41, "optB88-vdW": 0.46, "HSE06-D3(BJ)": 0.51, "ωB97M-V": 0.46, "spread": "0.12 eV (23%)"}, "vibrations": "calculated and estimated", "log10_prefactor_per_second_at_250_C": 13.1}, "other_reactions": [{"equation": "AcOH → OAc* + H*, by O–H scission", "r²SCAN+rVV10": {"reaction_energy_eV": -1.57}, "notes_on_the_results": {"doubts": ["No barrier was found.", "At 250 °C its product mostly falls back."]}}]}}, "inhibitor_layers": {"oxidised Ru": {"form": "a layer of C₂H₃O₂ from AcOH, held by O–Ru bonds, in place of some of the face's OH (AcOH + OH* → C₂H₃O₂* + H₂O)", "doubts": ["Some of these results are doubtful; see the notes after them."], "molecules_in_the_cell": 6, "molecules_per_nm2": 3.8, "height_Å": 2.7, "bonds_to_the_face": {"O–Ru": {"for_each_molecule": 2.3, "mean_Å": 2.13}}, "share_of_the_face_hidden_from_above": 0.63, "widest_opening_from_above_Å": 4.7, "widest_opening_with_one_missing_Å": 4.7, "energy_of_adding_the_first_eV": {"r²SCAN+rVV10": -1.12, "rev-vdW-DF2": -1.0, "optB88-vdW": -1.07, "spread": "0.12 eV (11%)"}, "loss_by_heat": {"equation": "C₂H₃O₂* → C₂H₃O* + O*", "doubts": ["An acid's layer on a metal may also decompose by C–H scission, which wasn't searched, and so may go far sooner than this.", "Some of these results are doubtful; see the notes after them."], "reaction_energy_eV": {"r²SCAN+rVV10": 1.71, "rev-vdW-DF2": 1.51, "optB88-vdW": 1.54, "spread": "0.20 eV (12%)"}, "vibrations": "estimated", "log10_rate_of_crossing_its_top_per_molecule_per_second": {"r²SCAN+rVV10": [-11.2, -6.4, -3.2], "rev-vdW-DF2": [-9.2, -4.8, -1.9], "optB88-vdW": [-9.7, -5.2, -2.2], "spread": [2.0, 1.6, 1.3]}, "notes_on_the_results": {"doubts": ["By r²SCAN+rVV10 at 250 °C its product mostly falls back, so its rate of crossing is an upper limit on its decomposing by this path.", "In C₂H₃O₂* → C₂H₃O* + O* nothing was followed to the gas. Its products lie where the path ended, which may be far above their lowest places. So the molecule may decompose nearly as fast as it crosses that top.", "A path with a saddle 0.18 eV lower was passed over, for its poorer product or its other stages.", "The layer is crowded, in that its weakest molecule gains 0.8 eV less than a lone one in r²SCAN+rVV10. Any one molecule's loss can relieve that, so a fast loss may only thin the layer."]}}, "loss_by_H₂O": {"equation": "C₂H₃O₂* + H₂O → AcOH + OH*", "doubts": ["An estimate of a top's vibrations is raised by 0.13 eV at 500 K, which is the median excess of the calculated ones in like losses.", "Some of these results are doubtful; see the notes after them."], "reaction_energy_with_the_by_product_in_the_gas_eV": {"r²SCAN+rVV10": 0.96, "rev-vdW-DF2": 0.83, "optB88-vdW": 1.0, "spread": "0.17 eV (18%)"}, "the_same_with_the_product_settled_to_a_lower_form_which_the_rates_do_not_use_eV": {"r²SCAN+rVV10": 0.77, "rev-vdW-DF2": 0.54, "optB88-vdW": 0.73, "spread": "0.23 eV (30%)"}, "vibrations": "calculated and estimated", "notes_on_the_results": {"doubts": ["The layer is crowded, in that its weakest molecule gains 0.8 eV less than a lone one in r²SCAN+rVV10. Any one molecule's loss can relieve that, so a fast loss may only thin the layer."]}}, "notes_on_the_results": {"doubts": ["Its first molecule's energy is -1.12 eV in r²SCAN+rVV10, where the separate calculation of its reactions on the clean face gave -0.43, at another site or in another pose or cell.", "The single point of the cell with 3 molecules lies 0.06 eV above its relaxation's last energy, so the two are in unlike electronic states.", "The program warned of the cell with 3 molecules (lower energy magnetic state).", "The program warned of the cell with 4 molecules (lower energy magnetic state)."]}}, "HfO₂": {"height_Å": 2.2, "bonds_to_the_face": {"C–Hf": {"for_each_molecule": 0.2, "mean_Å": 2.74}, "O–Hf": {"for_each_molecule": 2.4, "mean_Å": 2.26}}, "share_of_the_face_hidden_from_above": 0.95, "widest_opening_with_one_missing_Å": 1.4, "energy_of_adding_the_first_eV": {"r²SCAN+rVV10": -0.66, "rev-vdW-DF2": -0.55, "optB88-vdW": -0.63, "HSE06-D3(BJ)": -0.63, "ωB97M-V": -0.67, "spread": "0.12 eV (18%)"}, "loss_by_H₂O": {"equation": "C₂H₃O₂* + H₂O → AcOH + OH*", "doubts": ["Where a top has no imaginary vibration, its softest one is taken as the reaction's.", "Some of these results are doubtful; see the notes after them."], "reaction_energy_with_the_by_product_in_the_gas_eV": {"rev-vdW-DF2": 0.72, "optB88-vdW": 0.86, "ωB97M-V": 0.97}, "vibrations": "calculated", "notes_on_the_results": {"doubts": ["Another proposed path, which might be lower, came to nothing in DFT.", "Its top has no imaginary vibration among the atoms that were moved, so it's very flat, or needs more of the face to move.", "The layer is crowded, in that its weakest molecule gains 0.8 eV less than a lone one in r²SCAN+rVV10. Any one molecule's loss can relieve that, so a fast loss may only thin the layer."]}}, "notes_on_the_results": {"doubts": ["At 200 °C, with the inhibitor at 100 Pa and what it gives off at 0.1 Pa, this layer's free energy is about 0.3 eV a cell above that of a layer of 7 molecules, by r²SCAN+rVV10 and a lone molecule's thermal terms. So it would fill only with more of the inhibitor, or less of that gas."]}}}, "precursor_on_a_full_layer": {"oxidised Ru": {"cell": "1.57 nm², with 162 atoms in the slab and its layer, 1×1 k-points and a cutoff of 540 eV", "not_searched": ["The layer leaves no site for exchange of its NMe₂ with the face's O–H."], "whole_molecule": {"held_by": "bonding of its Hf to an inhibitor's O", "shortest_distances_Å": {"its Hf to an inhibitor's O": 2.13}, "height_of_its_Hf_above_the_undisturbed_layer's_highest_heavy_atom_Å": 0.1, "bader_charge_of_the_bound_molecule_e": 0.81, "binding_energy_eV": {"r²SCAN+rVV10": -1.44, "rev-vdW-DF2": -1.0, "optB88-vdW": -1.46, "spread": "0.46 eV (32%)"}, "vibrations": "estimated", "desorption": {"log10_prefactor_per_second_at_250_C": 20.8, "log10_rate_constant_per_second": {"r²SCAN+rVV10": [4.6, 7.7, 9.8], "rev-vdW-DF2": [9.8, 11.9, "at once"], "optB88-vdW": [4.3, 7.5, 9.6], "spread": [5.5, 4.4, null]}}}, "other_reactions": [{"equation": "Hf(NMe₂)₄ → C₈H₂₃HfN₄* + H*, by C–H scission", "doubts": ["Some of these results are doubtful; see the notes after them."], "r²SCAN+rVV10": {"reaction_energy_eV": -0.97}, "notes_on_the_results": {"doubts": ["At 250 °C its product mostly falls back.", "Its product has a HfC₈H₂₃N₄ with no bond to the face or the layer. Whether that would stay wasn't calculated."]}}]}, "HfO₂": {"cell": "1.19 nm², with 145 atoms in the slab and its layer, 1×1 k-points and a cutoff of 540 eV", "whole_molecule": {"held_by": "bonding of its Hf to an inhibitor's O", "shortest_distances_Å": {"its Hf to an inhibitor's O": 2.33}, "height_of_its_Hf_above_the_undisturbed_layer's_highest_heavy_atom_Å": 1.8, "bader_charge_of_the_bound_molecule_e": 0.0, "binding_energy_eV": {"r²SCAN+rVV10": -1.04, "rev-vdW-DF2": -0.87, "optB88-vdW": -1.19, "HSE06-D3(BJ)": -1.01, "ωB97M-V": -1.14, "spread": "0.32 eV (31%)"}, "vibrations": "estimated", "desorption": {"log10_prefactor_per_second_at_250_C": 20.9, "log10_rate_constant_per_second": {"r²SCAN+rVV10": [9.7, 11.8, "at once"], "rev-vdW-DF2": [11.7, "at once", "at once"], "optB88-vdW": [7.9, 10.4, 12.1], "HSE06-D3(BJ)": [10.1, 12.2, "at once"], "ωB97M-V": [8.6, 10.9, 12.5], "spread": [3.8, null, null]}}}, "reactions": "The layer leaves no site for exchange of its NMe₂ with the face's O–H. The layer leaves no site for a reaction in which the face's O–H bond parts. The clean face's reaction Hf(NMe₂)₄ → Hf(NMe₂)₃* + NMe₂* wasn't searched here. The products of an attack at the O that anchors the inhibitor, with a ligand going to the face's Hf didn't keep their bonds as DFT relaxed them."}}, "precursor_on_a_layer_with_one_molecule_missing": {"oxidised Ru": {"cell": "1.57 nm², with 157 atoms in the slab and its layer, 1×1 k-points and a cutoff of 540 eV", "not_searched": ["No further reaction was searched, since in the learned potential the precursor reacts freely with the face itself."], "whole_molecule": {"held_by": "no bond or hydrogen bond, going by distances", "shortest_distances_Å": {"its H to the face's Ru": 2.51}, "height_of_its_Hf_above_the_undisturbed_layer's_highest_heavy_atom_Å": 0.3, "bader_charge_of_the_bound_molecule_e": 0.25, "binding_energy_eV": {"r²SCAN+rVV10": -1.11, "rev-vdW-DF2": -0.89, "optB88-vdW": -1.3, "spread": "0.41 eV (37%)"}, "vibrations": "estimated", "desorption": {"log10_prefactor_per_second_at_250_C": 19.1, "log10_rate_constant_per_second": {"r²SCAN+rVV10": [7.2, 9.5, 11.0], "rev-vdW-DF2": [9.9, 11.6, 12.8], "optB88-vdW": [5.0, 7.7, 9.5], "spread": [4.9, 3.9]}}}, "notes_on_the_results": {"doubts": ["The search met a form of the layer that lies 0.27 eV below the one that it was given, and its energies count from that.", "The precursor binds less strongly here than on the full layer. That layer's pose was tried here too, less the missing molecule, and did worse than there."]}}}, "comparison": {"about": "These are calculated steps on ideal slabs, and no forecast of whether or where a film grows, even where the methods agree. A rule that we built on such steps called 22 of 50 published cases of selective deposition rightly (44%), where always saying “no selectivity” gets 25. What follows comes from the same states as the rates above. The precursor's uptake is how often an empty site gains it for at least a second. Where the bound molecule stays that long, every collision is assumed to count, less any that a calculated saddle before that state turns back. Otherwise it's the collisions times the chance of its likeliest reaction that leaves its central atom there. It has a range where a product can fall back or carry that atom off, or where the whole molecule, if it ignored its neighbours, would fill most sites but leaves within a second, as the further step that uses that state up takes a second or no time. Where r²SCAN+rVV10 has a by-product leave within that second, its calculated exit is the further step, and gives no range. By our own criterion the inhibitor stays where a lone molecule takes the layer's form within 100 s at 100 Pa, and then can't return to the gas within a second. A form that loses an H to a metal, or an acidic one to a bare metallic nitride's N or a metal's adsorbed O (whose hop to the metal is assumed), stays instead unless it's over 0.2 eV uphill in free energy, with that H adsorbed or gone as H₂ at 0.1 Pa, and always where we lack the H's energy. The layer is then taken to be complete, unless heat removes one of its molecules, or takes one over the top of a scission on a metal (other than a β hydrogen's), within a second, which may only thin it, and the precursor then has no rate. Nor has it where a form that wouldn't last crosses such a top, or loses one of two fragments other than H, sooner than it returns to the gas. Otherwise, where no form stays the surface is taken to be clean, though a few molecules may still break there, and where only another form does, whose layer wasn't calculated, the precursor has no rate. A layer is full by our own cut-off on what a further molecule gains, and a missing molecule's site is as it was before the inhibitor came. Further bonds, cross-links and reactions of a molecule's leftover ligands are left out, and only a few sorts of loss were searched. A form that has given off a by-product is assumed not to return, though on a hydroxylated oxide it might, by taking a neighbouring OH's proton.", "the_inhibitor's_fate": {"oxidised Ru": {"note": "These leave out a possible way of decomposing, which wasn't searched.", "r²SCAN+rVV10": ["stays", "stays", "stays"], "rev-vdW-DF2": ["stays", "stays", "stays"], "optB88-vdW": ["stays", "stays", "stays"]}, "HfO₂": {"note": "These leave out its decomposition, which has no calculated rate.", "r²SCAN+rVV10": ["stays but may not fill its layer", "stays but may not fill its layer", "stays but may not fill its layer"], "rev-vdW-DF2": ["stays but may not fill its layer", "stays but may not fill its layer", "stays but may not fill its layer"], "optB88-vdW": ["stays", "stays", "stays"], "HSE06-D3(BJ)": ["stays but may not fill its layer", "stays but may not fill its layer", "stays but may not fill its layer"], "ωB97M-V": ["stays but may not fill its layer", "stays but may not fill its layer", "stays"]}}, "log10_of_the_precursor's_uptake_on_oxidised Ru_over_that_on_HfO₂": {"without the inhibitor": {"r²SCAN+rVV10": [0.0, 0.0, 0.0], "rev-vdW-DF2": [0.0, 0.0, 0.2], "optB88-vdW": [0.0, 0.0, 0.0], "spread": [0.0, 0.0, 0.2]}}, "at_250_C": {"without the inhibitor": "By r²SCAN+rVV10, on oxidised Ru the precursor binds by 3.8 eV and stays, and is assumed to be taken up at every collision, which is an upper limit, as any barrier on its way in is left out. On oxidised Ru the face has to rearrange to reach its bound state. On HfO₂ the precursor is taken up by reacting (O–H* + Hf(NMe₂)₄ → O–Hf(NMe₂)₃* + HNMe₂), at about 10^4 s⁻¹. Its calculated uptake is within tenfold on the two by all 3 methods. It's over 1 s⁻¹ on both by all 3 methods."}}, "run_times": {"about": "Measured hours of all the calculations that this pair draws on, most of which other records share. A card is a GPU.", "programs": ["dft", "dft", "PET-MAD-S 1.6.0", "PET-OMat-S 1.0.0", "dft-python", "simple-dftd3 1.7"], "r²SCAN+rVV10": {"core_hours": 4670.86, "card_hours": 4.95}, "rev-vdW-DF2": {"core_hours": 317.49}, "optB88-vdW": {"core_hours": 319.92}, "HSE06-D3(BJ)": {"core_hours": 7.78, "card_hours": 0.3}, "ωB97M-V": {"core_hours": 29.81, "card_hours": 0.62}, "searches, and other runs": {"core_hours": 1820.28, "card_hours": 0.35}}}